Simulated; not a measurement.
{"formula": "Rb2Na(O2)4", "space_group": "C2/m", "property": "a calculation that gave no result", "of": {"calculation": "magnetocrystalline anisotropy", "settings": {"functional": "r2SCAN", "self-consistent": false}}, "method": {"name": "magnetocrystalline anisotropy, for the crystal as relaxed in r²SCAN", "program": "dft"}, "notes": ["The remaining notes are on the crystal's structure and ground state.", "The crystal's structure is within 0.1 Å of space group Immm.", "r²SCAN can give a metal moments that are too large, or that the real one lacks, and can choose the wrong order."], "caution": "The crystal's structure or ground state is in some doubt; see the notes after the results.", "structure": {"cell": {"a": 18.295, "b": 4.653, "c": 4.594, "beta": 104.62}, "sites": [["Rb", "4i", 0.3603, 0, 0.3579], ["Na", "2a", 0, 0, 0], ["O", "4i", 0.0376, 0, 0.5384], ["O", "4i", 0.4627, 0, 0.9582], ["O", "8j", 0.193, 0.1372, 0.2012]], "relaxed_in": "r²SCAN", "starting_structure": "a calculated one from the Alexandria database"}, "ground_state": {"method": "r²SCAN", "program": "dft", "energy_above_hull_meV_per_atom": 0, "magnetic_order": "ferromagnetic", "kind_of_order_is_decided_in_this_method": false}, "notes_on_the_results": {"notes": ["The anisotropy is not settled, since the spins' response to spin–orbit coupling could not be solved.", "The remaining notes are on the crystal's structure and ground state.", "The crystal's relaxation moved far from the starting structure.", "The magnetic order is undecided, since the lowest states are too close to rank with confidence.", "The crystal's O₂ or O₃ groups have unpaired electrons, which r²SCAN spreads into a band. The superoxides of K, Rb and Cs are really insulators (Kováčik et al., 2012, arXiv:1206.1423), and this crystal may well be one too."]}, "run_times": {"this_calculation": ["r²SCAN single point with force-theorem magnetic anisotropy, stopped by an error (11 atoms, 243 k-points, spin-polarised): 21 s on 16 vCPUs (AMD EPYC)."]}}